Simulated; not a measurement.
{"formula": "Y3CuAu2", "space_group": "P-3m1", "property": "Mössbauer parameters", "of": {"nucleus": "197Au"}, "method": {"name": "r²SCAN", "program": "dft", "known_error": "Those of linear gold(I) were 11 to 38% too small, and those of square-planar gold(III) up to 1.9 mm/s off, most of all where the measured one is near zero."}, "notes": ["Spin–orbit coupling is left out, which can move the gradients at and beside Au. In our tests it moved some heavy elements' by next to nothing, and Bi's in Bi₂Se₃ by over half.", "The line was fitted to shifts from −1.47 to +2.45 mm/s, so one outside that range may be further off."], "caution": "Some of these results are doubtful; see the notes after them.", "structure": {"cell": {"a": 5.017, "c": 12.33}, "sites": [["Y", "2c", 0, 0, 0.2466], ["Y", "2d", "1/3", "2/3", 0.0816], ["Y", "2d", "1/3", "2/3", 0.5853], ["Cu", "2d", "1/3", "2/3", 0.8316], ["Au", "1a", 0, 0, 0], ["Au", "1b", 0, 0, 0.5], ["Au", "2d", "1/3", "2/3", 0.325]], "relaxed_in": "r²SCAN", "starting_structure": "a calculated one from the Alexandria database"}, "values": {"sites": {"Au1": {"isomer_shift_mm_per_s": null, "quadrupole_splitting_mm_per_s": 0.24, "Vzz_1e21_V_per_m2": 2.26, "asymmetry": 0, "Vzz_axis": "along c (towards a neighbouring Y)"}, "Au2": {"isomer_shift_mm_per_s": null, "quadrupole_splitting_mm_per_s": 0.05, "Vzz_1e21_V_per_m2": 0.5, "asymmetry": 0, "Vzz_axis": "along c (towards a neighbouring Y)"}, "Au3": {"isomer_shift_mm_per_s": null, "quadrupole_splitting_mm_per_s": 0.06}}}, "ground_state": {"method": "r²SCAN", "program": "dft", "energy_above_hull_meV_per_atom": 34, "magnetic_order": "none"}, "notes_on_the_results": {"notes": ["The parameters are for atoms at rest. Velocities are for the γ ray of 77.3 keV. The splitting has the sign of eQVzz, for the ground level's tabulated quadrupole moment Q of +547 mb (Stone, IAEA, INDC(NDS)-0833, 2021). A site's number counts its element's sites in the structure's order.", "At Au1 the isomer shift comes out as +6.13 mm/s.", "At Au1, a coarser mesh of k-points changes the quadrupole splitting by 0.03 mm/s.", "At Au2 the isomer shift comes out as +6.30 mm/s.", "At Au2, a coarser mesh of k-points changes the quadrupole splitting by 0.01 mm/s.", "At Au3 the isomer shift comes out as +6.03 mm/s.", "At Au3, a coarser mesh of k-points changes the quadrupole splitting by 0.02 mm/s.", "So its gradient, in 10²¹ V/m², isn't given as a value: Vzz = +0.53 along c (towards a neighbouring Y) and η = 0.", "By Löwdin's projections in the DFT code, Au1's d orbitals hold 9.57 electrons, and dxy + dx²−y² − (dxz + dyz)/2 − dz² is 0.00, with z along the axis of Vzz; Au2's d orbitals hold 9.60 electrons, and dxy + dx²−y² − (dxz + dyz)/2 − dz² is −0.01, with z along the axis of Vzz; Au3's d orbitals hold 9.58 electrons, and dxy + dx²−y² − (dxz + dyz)/2 − dz² is 0.00, with z along the axis of Vzz. These counts move charge from anions to cations, so they compare only between sites with like neighbours, and to about 0.03 electron. A positive imbalance makes Vzz more positive, but uneven p orbitals, which aren't counted, often outweigh it.", "The isomer shift is against a source in Pt, from the density at the nucleus by a straight line that is fitted to the measured shifts of 12 sites. It misses those by nearly a fifth of their range, so the shift isn't given as a value."]}, "run_times": {"this_property": ["r²SCAN single point with electric field gradients (12 atoms, 882 k-points): 2.1 min on 4 vCPUs (Intel Xeon).", "r²SCAN single point with electric field gradients on a coarser k-mesh as a check (12 atoms, 400 k-points): 29 s on 4 vCPUs (Intel Xeon).", "r²SCAN single point (12 atoms, 400 k-points): 41 s on 4 vCPUs (AMD EPYC).", "Together these used 13 vCPU-minutes."]}}